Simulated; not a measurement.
{"film": "amorphous In–Ga–Zn oxide (In:Ga:Zn = 3:2:1)", "defect": "one added H", "method": "Plane-wave PAW DFT in VASP 6.6.1, with the potentials In_d, Ga_d_GW, Zn, O and H, at 450 eV, in a periodic amorphous cell of about 72 metal atoms, made self-consistent at the one k-point (¼, ¼, ¼). Each run begins with a rough one in PBEsol, which in a charged cell gives a BRMIX warning, as it starts from neutral atoms. Every run is a single point at a structure that r²SCAN relaxed in our DFT code, in a cell that a learned potential had quenched. A defect's structure is a minimum from a search about one site. It needn't be the lowest there, nor its charge the stable one. The cell has one defect for about 100 O, and a uniform background cancels any charge. Its O are matched to the perfect film's by the least movement, which also names any vacant site, and a distance from the defect is from the nearest of that site and its H. r²SCAN and LAK are meta-GGAs, and HSE06 is a screened hybrid. A quadrupole coupling, as NMR sees it, is C_Q = eQV_zz/h, where V_zz is the largest principal value in size of the electric field gradient at the nucleus, with the atoms at rest and no spin. η is that tensor's asymmetry, from 0 to 1, and near 1 the sign of C_Q means little. Q is 2.85783 for ²H, −25.58 for ¹⁷O, 772 for ¹¹⁵In, 107 for ⁷¹Ga and 122 for ⁶⁷Zn, in mb (Pyykkö, Mol. Phys. 116, 1328, 2018), the last good to 8%. The cores are frozen, so their polarisation is left out. The atoms described are any H, any hydroxyl's O, the nearest metal to any H on metal and, where electrons are trapped, the nearby metal or pair of metals whose spheres gain most s electrons in r²SCAN. Beside an H, those must also match the metals that hold the electrons in our DFT code. If that leaves no O or no metal, the most changed one is added, which is that within 4 Å whose 1s level the defect moves most, up or down. In, Ga and Zn count as bonded to O within 2.65, 2.35 and 2.5 Å, and to H within 2.45, 2.2 and 2.25, and H to O within 1.3.", "film's_making": "The film is modelled by 8 cubic, periodic and stoichiometric cells of 174 atoms, with no surface and no hydrogen of their own. A learned potential cooled each from a melt, at 10 K/ps from 1,900 to 700 K, at no pressure. r²SCAN relaxed the cells to zero pressure, though a cube keeps a shear stress of about 1 GPa, and aged them: it put a vacancy (neutral, and +2) or a proton at each O, or a hydride beside each metal atom, relaxed, undid that and relaxed again, and kept any form that was over 0.04 eV lower with no O–O or metal–metal bond. A wider search can still find lower ones. A sputtered or ALD film isn't made so, and its structure may differ.", "known_errors": "Against PySCF's r²SCAN with all electrons in 11 small molecules, the gradients at In, Ga and Zn were on average 10 to 12% too small with the usual potentials, and 2 to 4% with semicore ones, which free the next s and p shells. With either they were about 4% too small at O, and 3% too large at H. In four cells of amorphous InGaZnO₄, semicore potentials raised In's by 10%, Ga's by 9% and Zn's by 4%. No value here is corrected for that. In five defects' cells with the usual potentials, a cutoff of 600 eV or four k-points moved an element's in r²SCAN by under 1% on average. No larger cell was tried, and no second code has repeated a film.", "lab_check": "Against seven measured couplings of Zn, Ga and O in crystalline oxides and hydroxides, r²SCAN's median miss was 20%, which misses our bar of 15%, LAK's 20% and HSE06's 18%. r²SCAN's were 20 to 26% too small at three Ga, 43% at the one Zn, and up to 17% too large at three O. With semicore potentials, which we tried afterwards, its median miss was 18%. We found none at In or H, or in a film.", "series": "Quadrupole couplings: added H atoms in amorphous In–Ga–Zn oxide (In:Ga:Zn = 3:2:1)", "cell": {"name": "cell 6, site 85", "atoms_with_no_defect": "In36 Ga24 Zn12 O102", "side_Å": 13.09, "film's_density_g/cm³": 6.15}, "charge": "−1", "hydrogen_is": "a hydroxyl", "atoms_within_4_Å_of_the_defect_or_described_below,_by_their_numbers_in_this_cell,_xyz_in_Å": "H 174: 0.00 0.00 0.00; O 122: -0.73 -0.71 -0.07; O 85: 1.22 0.99 -0.05; Ga 48: -0.88 -0.69 -2.05; Ga 53: -2.17 -0.29 1.18; In 18: 2.28 -0.79 -0.60; O 161: 0.98 -1.04 -2.20; In 3: 0.45 2.03 1.63; O 155: -1.11 1.21 -2.08; O 80: 1.80 -1.76 1.29; In 30: -0.20 -2.60 1.35; O 119: -1.49 1.45 2.15; In 2: 0.77 2.42 -1.63; O 170: -1.21 -1.18 2.51; O 131: -0.13 3.42 0.12; Zn 66: -2.76 1.81 -1.27; O 82: -3.47 0.88 0.48; O 138: 1.03 0.85 3.37; Zn 63: 2.32 -0.58 2.81; O 113: -3.13 -1.83 0.67; In 4: -2.74 -2.29 -3.16", "about_this_form": ["A wider search in r²SCAN has since found a lower form at this site and charge.", "Its H is bonded as at charge +1, and metals nearby trap the two further electrons. Except in Ga-rich films with no In, such forms nearly always lie over their site's form at +1 in HSE06, even with the Fermi level at the conduction edge.", "The film doesn't go back once this defect is undone, so its changes include a lasting rearrangement."], "nuclei": [{"nucleus": "²H of atom 174", "is": "a hydroxyl's H", "neighbours_(and_how_many_O_each_metal_has)": "nearest O at 1.019 and 1.57 Å; its O has Ga at 1.96 Å (5 O), Ga at 1.98 Å (3 O), In at 2.42 Å (5 O)", "C_Q_MHz": {"r²SCAN": 0.147, "LAK": 0.143, "HSE06": 0.148}, "η": {"r²SCAN": 0.1, "LAK": 0.11, "HSE06": 0.1}}, {"nucleus": "¹⁷O of atom 122", "is": "a hydroxyl's O", "neighbours_(and_how_many_O_each_metal_has)": "Ga at 1.96 Å (5 O), Ga at 1.98 Å (3 O), In at 2.42 Å (5 O); H at 1.019 Å", "from_the_defect_Å": 1.02, "in_the_perfect_film": "Ga at 1.82 Å (4 O), In at 2.07 Å (5 O), In at 2.27 Å (5 O)", "moved_from_there_Å": 3.28, "in_the_perfect_film_in_r²SCAN": {"C_Q_MHz": 5.23, "η": 0.44}, "C_Q_MHz": {"r²SCAN": -3.32, "LAK": -3.68, "HSE06": -3.3}, "η": {"r²SCAN": 0.66, "LAK": 0.55, "HSE06": 0.7}}, {"nucleus": "⁷¹Ga of atom 48", "is": "a metal with a share of the trapped electrons", "neighbours": "O at 1.90, 1.92 and 1.98 Å; nearest metal In at 2.69 Å", "from_the_defect_Å": 2.34, "in_the_perfect_film": "O at 1.81, 1.82, 1.85 and 1.86 Å; nearest metal In at 3.16 Å", "moved_from_there_Å": 0.53, "s_electrons_gained_in_r²SCAN": 0.11, "in_the_perfect_film_in_r²SCAN": {"C_Q_MHz": 14.0, "η": 0.82}, "C_Q_MHz": {"r²SCAN": 23.1, "LAK": 24.3, "HSE06": 23.9}, "η": {"r²SCAN": 0.92, "LAK": 0.99, "HSE06": 0.92}}, {"nucleus": "¹¹⁵In of atom 4", "is": "a metal with a share of the trapped electrons", "neighbours": "O at 2.12, 2.20, 2.21 and 2.34 Å; nearest metal Ga at 2.69 Å", "from_the_defect_Å": 4.77, "in_the_perfect_film": "O at 2.07, 2.07, 2.14, 2.19 and 2.19 Å; nearest metal Ga at 3.15 Å", "moved_from_there_Å": 0.22, "s_electrons_gained_in_r²SCAN": 0.1, "in_the_perfect_film_in_r²SCAN": {"C_Q_MHz": 163, "η": 0.74}, "C_Q_MHz": {"r²SCAN": 196, "LAK": 201, "HSE06": 206}, "η": {"r²SCAN": 0.86, "LAK": 0.95, "HSE06": 0.91}}], "other_atoms_within_4_Å": {"columns": "the atom (and its neighbours), its distance from the defect in Å, C_Q in MHz in the perfect film in r²SCAN, the same here in r²SCAN, LAK and HSE06, and η here in r²SCAN", "rows": ["O 85 (In3) 1.57 5.03 3.85 3.49 4.14 0.46", "Ga 53 (5 O, was 4 O) 2.49 15.8 26.8 27.0 27.9 0.63", "In 18 (5 O) 2.49 147 198 195 207 0.49", "O 161 (In2Ga) 2.62 4.90 4.95 4.42 5.28 0.54", "In 3 (5 O) 2.65 -94 162 159 168 0.72", "O 155 (InGaZn) 2.65 4.85 4.20 3.99 4.30 0.38", "O 80 (In3Zn) 2.83 1.42 -1.44 -1.42 -1.47 0.95", "In 30 (5 O, was 6 O) 2.94 140 -209 -207 -222 0.54", "O 119 (In2Ga) 2.99 5.33 2.60 2.41 2.77 0.22", "In 2 (6 O) 3.02 160 111 109 117 0.92", "O 170 (In2Ga) 3.03 4.82 5.30 4.96 5.54 0.23", "O 131 (In3Zn) 3.43 2.66 2.90 2.67 3.08 0.20", "Zn 66 (4 O) 3.53 -21.5 -23.2 -23.6 -24.4 0.47", "O 82 (InGaZn2, was Ga2Zn) 3.62 4.92 3.14 3.04 3.16 0.41", "O 138 (In3Zn) 3.62 -2.14 1.93 1.91 1.96 0.55", "Zn 63 (4 O) 3.69 -9.4 -8.5 -8.6 -8.8 0.59", "O 113 (Ga2, was InGa2) 3.69 4.65 -4.75 -4.43 -4.96 0.56"]}, "run_times": ["r²SCAN ground state, with core levels and field gradients, in VASP, 2 runs (174 to 175 atoms): 574 to 1,007 s each on 16 vCPUs (AMD EPYC, Intel Xeon).", "LAK ground state, with core levels and field gradients, in VASP (175 atoms): 632 s on 16 vCPUs (AMD EPYC).", "HSE06 ground state, with core levels and field gradients, in VASP (175 atoms): 3,172 s on 16 vCPUs (Intel Xeon)."]}